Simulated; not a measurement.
{"formula": "C13H10N4O4", "space_group": "P-1", "property": "spin–orbit splittings at the band edges", "method": {"name": "r²SCAN with spin–orbit coupling", "program": "dft", "known_error": "In our tests on 11 semiconductors with no atom heavier than tellurium, r²SCAN's split-off energies were typically 5% under the measured ones (in Carrier and Wei, arXiv:cond-mat/0403409), while its gaps are usually too narrow, and its spin splittings have had only one test against measurement (Sakano et al., arXiv:1205.3005)."}, "notes": ["The bands, and so the gap, were made self-consistent with spin–orbit coupling, with no atom moved.", "The crystal has an inversion, which with time reversal keeps every level twofold, so no band's spins are split.", "Coordinates of k are in the reciprocal axes of the conventional cell.", "The remaining notes are on the crystal's structure and ground state.", "In a crystal of molecules, the gap in r²SCAN+rVV10 was typically 35 to 45% narrower than by G₀W₀ in our tests."], "structure": {"cell": {"a": 7.472, "b": 8.648, "c": 10.096, "alpha": 75.79, "beta": 74.63, "gamma": 76.84}, "sites": [["C", "2i", 0.0333, 0.0718, 0.2389], ["C", "2i", 0.0616, 0.7271, 0.005], ["C", "2i", 0.0794, 0.3, 0.0463], ["C", "2i", 0.1104, 0.9539, 0.8111], ["C", "2i", 0.1269, 0.2002, 0.167], ["C", "2i", 0.1609, 0.854, 0.9329], ["C", "2i", 0.2575, 0.5063, 0.5599], ["C", "2i", 0.2903, 0.5601, 0.6689], ["C", "2i", 0.3187, 0.3465, 0.5427], ["C", "2i", 0.3799, 0.4501, 0.7654], ["C", "2i", 0.3731, 0.7891, 0.0892], ["C", "2i", 0.4075, 0.237, 0.6401], ["C", "2i", 0.4355, 0.2862, 0.7546], ["H", "2i", 0.0721, -0.0065, 0.332], ["H", "2i", 0.0895, 0.6514, 0.1026], ["H", "2i", 0.1559, 0.3972, 0.9918], ["H", "2i", 0.1832, 0.0542, 0.7565], ["H", "2i", 0.2463, 0.6862, 0.6768], ["H", "2i", 0.2969, 0.309, 0.4546], ["H", "2i", 0.3231, 0.6743, 0.1311], ["H", "2i", 0.3633, 0.9875, 0.932], ["H", "2i", 0.4052, 0.4905, 0.8512], ["H", "2i", 0.4594, 0.1124, 0.6283], ["O", "2i", 0.09, 0.7568, 0.4856], ["O", "2i", 0.1399, 0.5742, 0.3601], ["O", "2i", 0.3324, 0.1339, 0.3143], ["O", "2i", 0.3533, 0.3492, 0.1508], ["N", "2i", 0.1565, 0.6197, 0.4623], ["N", "2i", 0.2798, 0.2297, 0.2141], ["N", "2i", 0.3033, 0.886, 0.9808], ["N", "2i", 0.4893, 0.8307, 0.1429]], "relaxed_in": "r²SCAN+rVV10", "starting_structure": "a measured one from the Crystallography Open Database"}, "values": {"r²SCAN_gap_without_the_coupling_eV": 2.06, "r²SCAN_gap_with_the_coupling_eV": 2.06, "valence_top_at": "near k = (0.38, −0.17, 0)", "conduction_bottom_at": "zone-boundary point k = (0.5, 0.5, 0)", "valence_spin_splitting_meV": 0, "valence_spin_splitting_coefficient_α_eV_Å": 0, "conduction_spin_splitting_meV": 0, "conduction_spin_splitting_coefficient_α_eV_Å": 0}, "ground_state": {"method": "r²SCAN+rVV10", "program": "dft", "energy_above_hull_meV_per_atom": 418, "magnetic_order": "none"}, "notes_on_the_results": {"notes": ["Without the coupling, neither edge is a threefold level that lies clear of the other bands, so no split-off energy is given.", "The remaining notes are on the crystal's structure and ground state.", "Its volume ends 8% smaller than in the measured structure from which it began. The calculation leaves out thermal and zero-point expansion."]}, "run_times": {"this_property": ["r²SCAN single point, 2 runs (62 atoms): 9 s (18 k-points) and 20 s (75 k-points) on 16 vCPUs (AMD EPYC).", "r²SCAN single point with band energies, 2 runs (62 atoms, 18 k-points): 14 s (bands at 38 k-points) and 19 s (bands at 78 k-points) on 16 vCPUs (AMD EPYC).", "r²SCAN+SOC single point with band energies (62 atoms, 18 k-points, with a search for the band edges over many further k-points): 25 s on 16 vCPUs (AMD EPYC).", "Together these used 23 vCPU-minutes."]}}